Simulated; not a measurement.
{"formula": "Ba5Sb4", "space_group": "Cmce", "property": "electric field gradients and quadrupole couplings", "method": {"name": "r²SCAN+rVV10", "program": "dft", "known_error": "In our tests on 74 crystals, 83 quadrupole couplings of various elements lay typically 10% from the measured ones, and within 25% four times in five, though small ones can be far off."}, "notes": ["The gradients are for atoms at rest. Vzz is the tensor's principal value of largest size. A coupling is the size of eQVzz/h, for the isotope's tabulated quadrupole moment Q (Stone, IAEA, INDC(NDS)-0833, 2021). A site's number counts its element's sites in the structure's order.", "Spin–orbit coupling is left out, which can move the gradients at and beside Sb. In our tests it moved some heavy elements' by next to nothing, and Bi's in Bi₂Se₃ by over half."], "caution": "The crystal's structure or ground state is in some doubt; see the notes after the results.", "values": {"sites": {"Ba1": {"Vzz_1e21_V_per_m2": -8.79, "asymmetry": 0.1, "isotope": "137Ba", "quadrupole_coupling_size_MHz": 50.2, "highest_NQR_line_MHz": 25.1}, "Ba2": {"Vzz_1e21_V_per_m2": -9.74, "asymmetry": 0.42, "isotope": "137Ba", "quadrupole_coupling_size_MHz": 55.6, "highest_NQR_line_MHz": 28.6}, "Sb1": {"Vzz_1e21_V_per_m2": 1.61, "asymmetry": 0.66, "Vzz_axis": "at 38° to its shortest bond (to Ba)", "isotope": "121Sb", "quadrupole_coupling_size_MHz": 21.2, "highest_NQR_line_MHz": 5.92}, "Sb2": {"Vzz_1e21_V_per_m2": 45.0, "asymmetry": 0.02, "Vzz_axis": "towards a neighbouring Sb", "isotope": "121Sb", "quadrupole_coupling_size_MHz": 591, "highest_NQR_line_MHz": 177}}}, "structure": {"cell": {"a": 17.788, "b": 9.055, "c": 9.102}, "sites": [["Ba", "4a", 0, 0, 0], ["Ba", "16g", 0.1462, 0.1697, 0.3342], ["Sb", "8d", 0.1987, 0, 0], ["Sb", "8f", 0, 0.1129, 0.6127]], "relaxed_in": "r²SCAN+rVV10", "starting_structure": "a measured one from the Crystallography Open Database"}, "ground_state": {"method": "r²SCAN+rVV10", "program": "dft", "energy_above_hull_meV_per_atom": 0, "magnetic_order": "none"}, "notes_on_the_results": {"notes": ["By Löwdin's projections, Sb1's p orbital along the axis of Vzz holds 1.33 electrons, and the two across it 1.33 each on average; Sb2's p orbital along the axis of Vzz holds 0.93 electrons, and the two across it 1.42 each on average. These counts move charge from anions to cations, so they compare only between sites with like neighbours, and to about 0.03 electron. In our tests such counts followed large changes of a gradient, but not always those of about 10%.", "The remaining notes are on the crystal's structure and ground state.", "In r²SCAN+rVV10, a gap as narrow as this crystal's is often half the real one, or less."]}, "run_times": {"this_property": ["r²SCAN+rVV10 single point with electric field gradients (18 atoms, 72 k-points): 18 s on 16 vCPUs (AMD EPYC).", "r²SCAN+rVV10 single point (18 atoms, 72 k-points): 23 s on 16 vCPUs (AMD EPYC).", "Together these used 11 vCPU-minutes."]}}